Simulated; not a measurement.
{"formula": "CaCuNiF6", "space_group": "P4_2nm", "property": "magnetic ground state among collinear orders", "method": {"name": "r²SCAN+U (U = 3 eV on Cu and 2.4 eV on Ni)", "program": "dft", "known_error": "On oxides and halides with a U in our tests, it told rightly whether a magnet has a net moment or is an antiferromagnet in 158 of 184, missed measured ordered moments by 0.3 μB on average, and gave an order to 10 of 11 that really have none. Its competing phases and elements may have used one too. Put on one zero, their energies agreed within 0.13 meV per atom in nine of ten, but about one magnetic run in fifty ended in another state."}, "notes": ["The moments are spins alone, and a site's is that within a sphere whose radius is about 0.4 of its atom's shortest bond.", "A label such as F1 counts that element's sites, in the structure's order.", "In our tests on five chlorides and bromides, the gap in r²SCAN with a U was up to 1.5 eV too narrow. We have tested no fluoride, whose gap may be several eV too narrow.", "Where Cu is beyond divalent, the gap and the moments can be false: r²SCAN with a U gave both to LaCuO₃, whose films are paramagnetic metals (Wang et al., arXiv:2504.07369, 2025)."], "caution": "Some of these results are doubtful; see the notes after them.", "structure": {"cell": {"a": 4.807, "c": 9.785}, "sites": [["Ca", "2a", 0, 0, 0], ["Cu", "2a", 0, 0, 0.3307], ["Ni", "2a", 0, 0, 0.6674], ["F", "4c", 0.1801, 0.1801, 0.5053], ["F", "4c", 0.2153, 0.2153, 0.8207], ["F", "4c", 0.2099, 0.2099, 0.1772]], "relaxed_in": "r²SCAN+U (U = 3 eV on Cu and 2.4 eV on Ni)", "starting_structure": "a calculated one from the Alexandria database"}, "values": {"magnetic_order": "antiferromagnetic", "kind_of_order_is_decided_in_this_method": true, "net_moment_μB_per_formula_unit": 0.0, "site_moments_μB": {"Cu": [0.82, -0.82], "Ni": [1.74, -1.74], "F1": [0.04, -0.04]}, "list_of_orders": [{"order": "the ground state's order (spins opposed in none of the Cu–Ni pairs at 3.30 Å, all at 3.76 Å and none of the Cu–Cu pairs at 4.81 Å)", "energy_meV_per_magnetic_atom": -16.7}, {"order": "Cu opposed to Ni (spins opposed in all of the Cu–Ni pairs at 3.30 Å, all at 3.76 Å and none of the Cu–Cu pairs at 4.81 Å)", "energy_meV_per_magnetic_atom": -16.1}, {"order": "spins opposed in none of the Cu–Ni pairs at 3.30 Å, half at 3.76 Å and all of the Cu–Cu pairs at 4.81 Å", "energy_meV_per_magnetic_atom": -12.0}, {"order": "parallel spins", "energy_meV_per_magnetic_atom": 0}]}, "ground_state": {"method": "r²SCAN+U", "program": "dft", "energy_above_hull_meV_per_atom": 71}, "notes_on_the_results": {"notes": ["By their coarse meshes of k-points, the list's energies can be several meV off.", "Spins are parallel out to 3.29 Å, and opposed in all of the Cu–Ni pairs at 3.76 Å and in none of the Cu–Cu pairs at 4.81 Å. The spins form alternating (100) layers, 2.4 Å apart.", "This is the lowest state found from 16 collinear starts. The list's distances and energies, per Cu or Ni atom, are from rougher runs with fewer k-points, on the structure relaxed from parallel spins. With the two compared states relaxed and with the full k-points, this state lies 17.2 meV per Cu or Ni atom below parallel spins. The list leaves out further states, from −11.3 up.", "The electrons with a U may settle in several states, and this is the lowest that a search found in this cell."]}}